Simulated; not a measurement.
{"material": "amorphous Si₃₆Al₃₁Ti₁₇Na₁₆ oxide", "family": "silicate glasses and oxynitrides", "design": {"base": "Si", "second": "Ti", "second_percent": 17, "third": "Na", "third_percent": 16, "fourth": "Al", "fourth_percent": 31, "nitrogen": 0}, "nominal_atomic_percent": {"Al": 11.9, "Na": 6.14, "O": 61.61, "Si": 13.82, "Ti": 6.53}, "method": "One cell of this glass, which learned potentials quenched from the melt and DFT then relaxed. One cell's values scatter about the glass's. Springs kept the hot anions from pairing. So fast a quench leaves more disorder than a real glass has, and the composition may really crystallise or unmix. VASP then calculated the cells in r²SCAN+rVV10 at one k-point, without spin. A cell counts as relaxed if no force is over 0.15 eV/Å. A learned potential proposes how the ions follow a strain or a field, and directions in which it slides are pinned. That can leave one cell's modulus a fifth too high. The moduli are Voigt's averages, an upper bound. Neighbours are counted within 1.32 times the cation's usual distance to its three nearest anions, and their means are over the cations. The mean bond length averages each kind of bond's median. The formation energy is from the elements' crystals and molecules, whose runs had their own cutoff and k-meshes, with no correction. The electrons' responses are plain r²SCAN's. The spectrum is of independent electrons on a finer mesh, with the empty bands raised by HSE06's shift. Tauc's line is fitted where α is 30,000 to 200,000 per cm, and no gap is given where it ends well below the cells' lowest transitions. The index is at 633 nm, from ε∞ in a finite field, with that spectrum's dispersion.", "check_against_measurements": {"summary": "Against measurements on dense films and bulk glasses of oxides and oxynitrides, this method's mean error, and its root-mean-square error in a change, were: density 1% low and 5% (45 cases); Young's modulus 18% low and 21% (29 cases); index 1% high and 3% (34 cases); dielectric constant κ 3% low and 37% (76 cases); Tauc gap 13% low and 23% (31 cases, and 1 with no value). Over amorphous materials of all sorts, they were 1% high and 2% for 50 bond lengths, and 1% high and 13% for 53 coordination numbers. No formation energy or thermal conductivity was compared.", "properties": {"density": {"bar": "met", "least_change_taken_as_resolved": "12%"}, "Young's modulus": {"bar": "missed, with an error in a change of 21% (23% among films), against a bar of 11% and 64% for predicting no change", "least_change_taken_as_resolved": "26%"}, "refractive index": {"bar": "missed, with an error in a change of 4.1% among films, against a bar of 3.5% and 19% for predicting no change", "least_change_taken_as_resolved": "7%"}, "dielectric constant κ": {"bar": "missed, with an error in a change of 37% (45% among films), against a bar of 15% and 90% for predicting no change", "least_change_taken_as_resolved": "45%"}, "Tauc gap": {"bar": "missed, with an error in a change of 23%, against a bar of 9% and 39% for predicting no change", "least_change_taken_as_resolved": "26%"}, "mean bond length": {"bar": "missed, with an error in a change of 2.7% among films, against a bar of 2% and 22% for predicting no change", "least_change_taken_as_resolved": "4%"}, "mean coordination number": {"bar": "missed, with an error in a change of 13% (15% among films), against a bar of 10% and 69% for predicting no change", "least_change_taken_as_resolved": "17%"}}}, "atoms_in_the_cell": {"Al": 12, "Na": 6, "O": 61, "Si": 14, "Ti": 6}, "density_g_per_cm3": 2.817, "youngs_modulus_gpa": 85.404, "mean_coordination": 4.632, "mean_bond_length_angstrom": 1.902, "formation_energy_ev_per_atom": -3.03, "static_dielectric_constant": 7.527, "refractive_index": 1.674, "tauc_gap_ev": 4.603, "bulk_modulus_gpa": 67.817, "shear_modulus_gpa": 33.099, "electronic_dielectric_constant": 2.738, "hse06_gap_between_levels_at_gamma_ev": 4.414, "failures": [], "structure_from_the_learned_potential": {"cubic_cell_side_angstrom": 10.772, "positions_angstrom": {"Al": [[0.591, 10.49, 5.719], [10.119, 4.749, 10.319], [1.748, 0.833, 2.084], [1.29, 6.335, 9.548], [8.491, 1.67, 4.583], [3.492, 1.621, 10.361], [2.572, 5.005, 5.262], [3.36, 3.907, 9.151], [9.635, 6.884, 1.254], [5.95, 3.706, 5.084], [7.247, 4.842, 10.465], [0.318, 1.556, 10.351]], "Na": [[4.66, 6.524, 10.472], [0.542, 4.003, 7.293], [7.912, 4.411, 2.713], [8.388, 9.137, 6.759], [1.995, 6.259, 1.861], [3.221, 1.788, 6.558]], "O": [[10.329, 5.717, 8.743], [8.411, 0.602, 8.583], [10.107, 9.414, 8.997], [1.908, 1.257, 0.352], [8.764, 5.188, 0.583], [6.009, 9.534, 1.72], [0.687, 10.287, 2.507], [7.771, 4.202, 8.908], [1.956, 4.841, 8.978], [8.197, 7.191, 8.258], [2.611, 7.182, 10.41], [2.504, 8.427, 3.006], [3.294, 2.206, 8.728], [0.261, 1.086, 8.652], [6.097, 1.229, 2.432], [5.169, 7.524, 3.022], [1.29, 2.291, 2.883], [8.922, 7.981, 0.027], [9.013, 5.299, 6.582], [4.928, 0.749, 0.061], [7.109, 8.695, 4.628], [6.27, 3.883, 0.786], [10.166, 7.65, 6.683], [0.066, 7.634, 2.4], [9.819, 0.204, 6.391], [7.612, 3.124, 5.152], [10.139, 2.297, 4.781], [1.697, 3.513, 5.233], [4.25, 2.977, 2.514], [0.677, 8.963, 4.762], [4.162, 8.694, 8.821], [7.299, 0.42, 5.213], [3.781, 4.802, 6.482], [0.313, 6.048, 0.315], [6.217, 4.477, 6.685], [1.351, 6.088, 5.88], [7.178, 9.161, 9.497], [4.958, 10.25, 4.179], [5.336, 6.934, 7.262], [1.915, 9.728, 9.774], [8.2, 6.97, 2.461], [1.319, 9.806, 7.141], [5.573, 9.491, 6.62], [5.815, 4.999, 3.889], [3.371, 0.284, 2.543], [4.859, 2.331, 5.015], [4.405, 5.442, 1.65], [8.61, 9.698, 2.414], [8.73, 1.538, 2.804], [7.598, 0.43, 0.559], [1.602, 0.965, 5.128], [10.528, 3.138, 10.413], [4.791, 4.899, 8.882], [3.205, 8.123, 6.352], [6.726, 6.527, 10.3], [1.268, 7.701, 8.344], [3.248, 5.772, 3.872], [3.798, 9.07, 0.735], [9.946, 0.418, 0.482], [9.376, 2.655, 7.33], [3.723, 3.401, 0.089]], "Si": [[0.889, 8.813, 3.098], [4.533, 8.361, 7.24], [0.926, 2.317, 4.448], [9.487, 6.503, 7.567], [8.85, 0.384, 1.736], [6.047, 0.286, 1.1], [4.734, 3.871, 1.276], [0.882, 9.302, 8.601], [9.708, 1.133, 7.726], [5.005, 5.356, 7.355], [6.229, 9.982, 5.167], [7.721, 7.641, 9.75], [4.698, 5.961, 3.212], [3.125, 8.681, 10.104]], "Ti": [[7.301, 8.434, 2.818], [8.05, 3.902, 7.142], [4.093, 9.172, 2.553], [8.669, 10.172, 9.88], [1.331, 7.763, 6.316], [4.632, 1.422, 3.445]]}}, "structure_relaxed_by_dft": {"cubic_cell_side_angstrom": 10.768, "positions_angstrom": {"Al": [[0.596, 10.482, 5.704], [10.112, 4.742, 10.316], [1.752, 0.826, 2.079], [1.284, 6.339, 9.549], [8.494, 1.672, 4.586], [3.491, 1.623, 10.352], [2.565, 5.009, 5.271], [3.352, 3.906, 9.146], [9.633, 6.876, 1.256], [5.958, 3.705, 5.075], [7.238, 4.829, 10.466], [0.329, 1.55, 10.336]], "Na": [[4.655, 6.528, 10.477], [0.543, 4.019, 7.277], [7.907, 4.483, 2.734], [8.39, 9.137, 6.752], [2.002, 6.273, 1.851], [3.236, 1.781, 6.555]], "O": [[10.316, 5.723, 8.745], [8.404, 0.61, 8.57], [10.096, 9.416, 8.998], [1.913, 1.251, 0.352], [8.755, 5.176, 0.583], [6.014, 9.539, 1.725], [0.686, 10.279, 2.5], [7.766, 4.21, 8.897], [1.956, 4.853, 8.97], [8.179, 7.197, 8.254], [2.599, 7.188, 10.419], [2.508, 8.418, 2.986], [3.287, 2.206, 8.72], [0.269, 1.08, 8.638], [6.094, 1.231, 2.441], [5.173, 7.532, 3.019], [1.277, 2.285, 2.866], [8.927, 7.966, 0.023], [8.997, 5.3, 6.573], [4.935, 0.771, 0.062], [7.117, 8.692, 4.628], [6.254, 3.877, 0.791], [10.162, 7.656, 6.692], [0.062, 7.622, 2.405], [9.82, 0.196, 6.382], [7.617, 3.129, 5.134], [10.143, 2.295, 4.786], [1.712, 3.508, 5.216], [4.244, 2.967, 2.522], [0.686, 8.952, 4.755], [4.161, 8.69, 8.817], [7.301, 0.422, 5.228], [3.762, 4.802, 6.501], [0.309, 6.042, 0.315], [6.209, 4.465, 6.68], [1.329, 6.072, 5.894], [7.169, 9.161, 9.518], [4.957, 10.239, 4.176], [5.337, 6.926, 7.259], [1.913, 9.732, 9.767], [8.195, 6.955, 2.456], [1.312, 9.798, 7.13], [5.571, 9.482, 6.619], [5.814, 5.004, 3.889], [3.37, 0.271, 2.545], [4.868, 2.328, 5.02], [4.393, 5.442, 1.656], [8.613, 9.676, 2.396], [8.736, 1.52, 2.812], [7.604, 0.436, 0.561], [1.614, 0.956, 5.108], [10.534, 3.131, 10.39], [4.794, 4.889, 8.89], [3.195, 8.12, 6.357], [6.721, 6.516, 10.306], [1.266, 7.699, 8.347], [3.249, 5.785, 3.89], [3.815, 9.075, 0.726], [9.949, 0.421, 0.468], [9.379, 2.657, 7.316], [3.707, 3.399, 0.091]], "Si": [[0.895, 8.801, 3.094], [4.532, 8.354, 7.239], [0.931, 2.313, 4.439], [9.472, 6.502, 7.567], [8.863, 0.373, 1.737], [6.051, 0.295, 1.101], [4.716, 3.866, 1.282], [0.876, 9.303, 8.595], [9.709, 1.133, 7.712], [5.004, 5.346, 7.361], [6.23, 9.978, 5.169], [7.714, 7.636, 9.756], [4.696, 5.971, 3.214], [3.123, 8.684, 10.099]], "Ti": [[7.297, 8.422, 2.819], [8.043, 3.897, 7.139], [4.099, 9.176, 2.545], [8.657, 10.18, 9.872], [1.324, 7.755, 6.315], [4.626, 1.415, 3.458]]}}, "run_times": ["melt and quench on the learned potential PET-MAD-S 1.6 (with VASP's single points, to correct its pressure), 6 runs (98 to 102 atoms): 4,505 to 8,507 s each on 4 vCPUs (AMD EPYC, Intel Xeon).", "r²SCAN+rVV10 relaxation in VASP, 6 runs (98 to 102 atoms): 326 to 1,844 s each on 16 vCPUs (AMD EPYC, Intel Xeon).", "r²SCAN response to a field in VASP, 4 runs (99 to 102 atoms): 1,094 to 2,241 s each on 16 vCPUs (AMD EPYC).", "r²SCAN+rVV10 force constants in VASP, 4 runs (99 to 102 atoms): 861 to 1,335 s each on 16 vCPUs (AMD EPYC, Intel Xeon).", "r²SCAN+rVV10 elastic constants in VASP, with no result, 2 runs: 1,458 to 2,288 s each on 16 vCPUs (AMD EPYC).", "HSE06 levels in VASP, 4 runs (99 to 102 atoms): 120 to 251 s each on 16 vCPUs (AMD EPYC, Intel Xeon).", "r²SCAN optical spectrum in VASP, 4 runs (99 to 102 atoms): 546 to 739 s each on 16 vCPUs (AMD EPYC).", "r²SCAN+rVV10 elastic constants in VASP, 4 runs (98 to 102 atoms): 1,355 to 2,308 s each on 16 vCPUs (AMD EPYC)."]}